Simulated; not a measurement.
{"formula": "YMg4Pd2", "space_group": "P4_2/mnm", "property": "relaxed structure and formation energy", "method": {"name": "r²SCAN", "program": "dft", "known_error": "On alloys and other crystals with few anions or none in our tests, it missed measured formation enthalpies by 0.05 eV per atom and volumes by 1.5% on average. Its competing phases and elements may have used any of our builds. Put on one zero, their energies agreed within 0.13 meV per atom in nine of ten, but about one magnetic run in fifty ended in another state."}, "notes": ["A learned potential took the relaxation's first steps, and DFT finished it. No distortion of lower symmetry was looked for, except any that an order of spins or orbitals brings, so the crystal may be unstable against one.", "The hull is built from a list of measured and predicted phases of these elements, in the same method. Most of those were relaxed by a learned potential and then loosely by DFT, which in a few left the potential's cell as it was.", "In our tests the cohesive energies of 22 transition metals missed by 0.4 eV per atom on average, and a compound carries its elements' errors in proportion.", "The states at the Fermi level are averaged over about 0.1 eV.", "The formation energy is relative to hcp Y (ferromagnetic in r²SCAN, unlike the real metal; the moments lower that metal by about 40 meV per Y atom), hcp Mg and fcc Pd (ferromagnetic in r²SCAN, unlike the real metal; the moments lower that metal by about 10 meV per Pd atom).", "Our list of phases has no other structure of this formula, so none was compared."], "structure": {"cell": {"a": 8.702, "c": 3.824}, "sites": [["Y", "2a", 0, 0, 0], ["Mg", "8i", 0.1692, 0.593, 0], ["Pd", "4f", 0.3149, 0.3149, 0]], "relaxed_in": "r²SCAN", "before_relaxation": {"source": "a calculated one from the Alexandria database", "space_group": "P4_2/mnm", "cell": {"a": 8.675, "c": 3.91}, "sites": [["Y", "2a", 0, 0, 0], ["Mg", "8i", 0.1679, 0.5938, 0], ["Pd", "4f", 0.315, 0.315, 0]]}}, "values": {"formation_energy_eV_per_atom": -0.487, "energy_above_hull_meV_per_atom": 47, "cohesive_energy_eV_per_atom": 3.23, "band_gap_eV": 0.0, "states_at_fermi_level_per_eV_per_atom": 0.47, "unenhanced_sommerfeld_coefficient_mJ_per_K2_per_mol_of_atoms": 1.11, "density_g_per_cm3": 4.57, "volume_Å3_per_atom": 20.69, "magnetic_order": "none", "dimensions_of_bonding": 3, "is_polar": false, "nearest_neighbours_Å": {"Mg–Pd": 2.72, "Y–Pd": 2.97}, "neighbours": {"Y": "4 Pd at 2.97 Å and 8 Mg at 3.55 Å", "Mg": "3 Pd (2 at 2.72 and 1 at 2.73 Å), 6 Mg (1 at 2.93, 4 at 3.05 and 1 at 3.36 Å) and 2 Y at 3.55 Å", "Pd": "6 Mg (4 at 2.72 and 2 at 2.73 Å) and 2 Y at 2.97 Å"}, "shortest_distances_of_other_pairs_Å": {"Y–Y": 3.82, "Pd–Pd": 3.82}, "lowest_mixture_of_other_formulas": [{"formula": "YMgPd", "space_group": "P-62m", "share_of_atoms": 0.429, "formation_energy_eV_per_atom": -0.688, "structure_is_from": "the Materials Project"}, {"formula": "Mg5Pd2", "space_group": "P6_3/mmc", "share_of_atoms": 0.294, "formation_energy_eV_per_atom": -0.468, "structure_is_from": "the Materials Project"}, {"formula": "Mg26Pd7", "space_group": "Fm-3", "share_of_atoms": 0.277, "formation_energy_eV_per_atom": -0.366, "structure_is_by_analogy": true}], "energy_above_that_mixture_meV_per_atom": 47}, "notes_on_the_results": {"notes": ["No lower state came from starting with parallel spins."]}, "run_times": {"relaxation_and_ground_state": ["The learned potential PET-MAD, first guess at the structure, which DFT may not use (14 atoms): 12 s on 4 vCPUs (Intel Xeon).", "r²SCAN single point, 5 runs (14 atoms): from 5 s (108 k-points, light settings) to 22 s (108 k-points, spin-polarised, light settings) on 4 vCPUs, summing to 70 s.", "r²SCAN relaxation (14 atoms, 126 k-points, 7 steps): 10 s on 16 vCPUs (Intel Xeon).", "r²SCAN single point with band energies (14 atoms, 160 k-points, bands at 103 k-points): 6 s on 16 vCPUs (AMD EPYC).", "Together these used 9.7 vCPU-minutes."]}}